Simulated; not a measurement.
{"formula": "Sr8Ni", "space_group": "Fm-3m", "property": "phonon-limited electrical resistivity", "method": {"name": "An attempt at harmonic phonons and their coupling to each spin's electrons by linear response in PBEsol, without spin–orbit coupling", "program": "dft", "known_error": "It leaves out magnons and disorder of the spins, and in our tests it gave 0.24 to 0.79 times the measured resistivities of seven magnets that are ordered at 300 K, and Fe's current a polarisation of 21%, against 77% measured in a film (arXiv:2412.20531)."}, "notes": ["It's in PBEsol since we don't run r²SCAN's linear response on magnets.", "The remaining notes are on the crystal's structure and ground state.", "r²SCAN can give a metal moments that are too large, or that the real one lacks, and can choose the wrong order."], "caution": "The crystal's structure or ground state is in some doubt; see the notes after the results.", "values": {"resistivity_300K_microohm_cm": null}, "structure": {"cell": {"a": 12.17}, "sites": [["Sr", "8c", 0.25, 0.25, 0.25], ["Sr", "24e", 0.2431, 0, 0], ["Ni", "4a", 0, 0, 0]], "relaxed_in": "r²SCAN", "starting_structure": "a guess, made by putting other elements into another crystal's structure, and relaxing or resizing it with learned potentials"}, "ground_state": {"method": "r²SCAN", "program": "dft", "energy_above_hull_meV_per_atom": 12, "magnetic_order": "ferromagnetic", "kind_of_order_is_decided_in_this_method": false}, "notes_on_the_results": {"notes": ["No value is given. PBEsol loses its moments, so the response would be of another state than the ground state's. Either state may be the real one.", "The remaining notes are on the crystal's structure and ground state.", "The magnetic order is undecided, since a rougher run with opposed spins, which are slight within the atomic spheres, ended near or below parallel spins and wasn't followed up."]}, "run_times": {"this_property": ["PBEsol single point (9 atoms, 3×3×3 k-mesh, spin-polarised): 10 s on 4 vCPUs (Intel Xeon).", "PBEsol relaxation, 2 runs (9 atoms): 15 s (5×5×5 k-mesh, 5 steps) and 27 s (6×6×6 k-mesh, 2 steps) on 4 vCPUs (Intel Xeon).", "PBEsol relaxation (9 atoms, 6×6×6 k-mesh, spin-polarised, 2 steps): 10 s on 16 vCPUs (Intel Xeon).", "Together these used 6.1 vCPU-minutes."]}}